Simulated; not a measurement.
{"series": "Capture at the levels of Sn_Ga–v_Ga in zinc-blende GaAs", "what_changes": "the charge", "about": "These values are gathered from the members' own records, and the series may have further members that aren't given here. A pair of members is compared in the methods that have both. The methods disagree on it if two put it in opposite orders, each by more than any stated margin, and it's otherwise too close to tell if one is within that margin. Signs are counted likewise. A percentage is null where the mean size is within the margin. Agreement between methods doesn't show that they're right.", "quantities": [{"quantity": "the level above the valence band, in eV", "methods_and_checks": ["DFT, in supercells of 120 to 224 sites, with the screened hybrid HSE06, r²SCAN with 1/ε∞ of exact exchange (DD-r²SCAN), the middle-range hybrid HISS and plain r²SCAN. Each has its own band edges and its own curves, along the line between the two charges' minima. A small v is a vacancy. HSE06's levels passed their lab check, missing 55 measured ones, mostly in Si, Ge and GaN, by 0.13 eV on average (10% of the gap), while HISS's and r²SCAN's failed it. HSE06's differences within a host missed by 0.14 eV, nearly their own mean size, its only three in oxides were about 0.4 eV too shallow, and no gate oxide or silicon nitride was checked."], "members": [{"member": "(0/-1)", "note": "Its own record has further notes.", "HSE06": 0.3, "DD-r²SCAN": 0.33, "r²SCAN": 0.19}, {"member": "(-1/-2)", "HSE06": 0.5, "DD-r²SCAN": 0.53, "HISS": 0.7, "r²SCAN": 0.37}], "agreement": {"margin": 0.03, "all methods": {"on_each_member's_sign": {"disagree": 0}, "on_each_pair's_order": {"disagree": 0}}, "DD-r²SCAN against HSE06": {"on_each_member's_sign": {"disagree": 0}, "on_each_pair's_order": {"disagree": 0}, "mean_difference": 0.03, "mean_absolute_difference_as_percent_of_the_mean_size": 7.5, "mean_absolute_difference_in_changes_between_members_as_percent_of_their_mean_size": 0.0}, "r²SCAN against HSE06": {"on_each_member's_sign": {"disagree": 0}, "on_each_pair's_order": {"disagree": 0}, "mean_absolute_difference_as_percent_of_the_mean_size": 30.0, "mean_absolute_difference_in_changes_between_members_as_percent_of_their_mean_size": 10.0}}}, {"quantity": "the mean of the two charges' relaxation energies, in eV", "methods_and_checks": ["DFT, in supercells of 120 to 224 sites, with the screened hybrid HSE06, r²SCAN with 1/ε∞ of exact exchange (DD-r²SCAN), the middle-range hybrid HISS and plain r²SCAN. Each has its own band edges and its own curves, along the line between the two charges' minima. A small v is a vacancy. These missed their lab check: 20 in HSE06, mostly in GaN, were too large by 0.17 eV on average (53% of their mean), as an offset and not a factor, though changes within a host were good to 28%."], "members": [{"member": "(0/-1)", "note": "Its own record has further notes."}, {"member": "(-1/-2)", "note": "HSE06's and DD-r²SCAN's rest on an extended curve."}]}, {"quantity": "the classical barrier to capturing an electron, in eV, where the level is in the gap and the curves give one under 2.5", "methods_and_checks": ["DFT, in supercells of 120 to 224 sites, with the screened hybrid HSE06, r²SCAN with 1/ε∞ of exact exchange (DD-r²SCAN), the middle-range hybrid HISS and plain r²SCAN. Each has its own band edges and its own curves, along the line between the two charges' minima. A small v is a vacancy. These missed their lab check: half of 16 in HSE06 were 0.12 to 2.3 eV where the measured activation energy is under 0.09, so a high one doesn't show that the real capture is slow."], "members": [{"member": "(0/-1)", "note": "Its own record has further notes. HSE06's, DD-r²SCAN's and r²SCAN's rest on an extended curve."}, {"member": "(-1/-2)", "note": "HSE06's, DD-r²SCAN's and HISS's rest on an extended curve."}]}]}